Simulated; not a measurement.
{"formula": "Ba2MgPt3Sb4", "space_group": "P-4m2", "property": "band gap", "method": {"name": "HSE06, without phonons or spin–orbit coupling, but for the values that name the coupling", "program": "dft", "known_error": "In our tests HSE06 closed several narrow gaps, of up to 0.3 eV, and an optical one of 0.75 eV. A zero can also be false where the real crystal has a lower symmetry."}, "structure": {"cell": {"a": 4.725, "c": 11.087}, "sites": [["Ba", "2g", 0, 0.5, 0.2549], ["Mg", "1a", 0, 0, 0], ["Pt", "1b", 0.5, 0.5, 0], ["Pt", "2g", 0, 0.5, 0.6166], ["Sb", "1c", 0.5, 0.5, 0.5], ["Sb", "1d", 0, 0, 0.5], ["Sb", "2g", 0, 0.5, 0.8611]], "relaxed_in": "r²SCAN+rVV10", "starting_structure": "a calculated one from the Alexandria database"}, "values": {"band_gap_eV": 0.0, "band_gap_with_spin_orbit_eV": 0.0}, "ground_state": {"method": "r²SCAN+rVV10", "program": "dft", "energy_above_hull_meV_per_atom": 32, "band_gap_eV": 0.0, "band_gap_with_spin_orbit_eV": 0.0, "magnetic_order": "none"}, "notes_on_the_results": {"notes": ["When HSE06 is made self-consistent with spin–orbit coupling, there is still no gap."]}, "run_times": {"this_property": ["HSE06 single point with band energies (10 atoms, 64 k-points, bands at 4 k-points): 33 s on 16 vCPUs (AMD EPYC).", "r²SCAN+SOC single point with band energies (10 atoms, 100 k-points, with a search for the band edges over many further k-points): 21 s on 16 vCPUs (AMD EPYC).", "HSE06+SOC single point with band energies (10 atoms, 64 k-points, bands at 2 k-points): 3.5 min on 32 vCPUs (AMD EPYC).", "r²SCAN single point, 2 runs (10 atoms): 10 s (36 k-points) and 31 s (384 k-points) on 4 vCPUs (AMD EPYC).", "r²SCAN single point with band energies (10 atoms, 196 k-points, bands at 101 k-points): 16 s on 16 vCPUs (AMD EPYC).", "Together these used 2.2 vCPU-hours."]}}